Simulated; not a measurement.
{"formula": "CoZnSn", "space_group": "Cmcm", "property": "Mössbauer parameters", "of": {"nucleus": "119Sn"}, "method": {"name": "r²SCAN", "program": "dft", "known_error": "In our tests its isomer shifts missed 27 measured ones by 0.12 mm/s on average, and its splittings were typically a quarter off, and too large for tin(II)."}, "notes": ["The parameters are for atoms at rest. Velocities are for the γ ray of 23.87 keV. The splitting has the sign of eQVzz, for the excited level's tabulated quadrupole moment Q of −132 mb (Stone, IAEA, INDC(NDS)-0833, 2021).", "The hyperfine field rests on the calculated magnetic order, leaves out its orbital and dipolar parts, and isn't given as a value. At Sb in Pd₂MnSb it was 15% too large (Phys. Rev. C 13, OSTI 7362589).", "The isomer shift is against CaSnO₃ or SnO₂, from the density at the nucleus by a straight line that is fitted to the measured shifts of 27 sites. How well it ranks similar crystals hasn't been tested.", "Spin–orbit coupling is left out, which can move the gradients at and beside Sn. In our tests it moved some heavy elements' by next to nothing, and Bi's in Bi₂Se₃ by over half.", "The gradients are those of the magnetic state, whose order, uneven filling of the orbitals or slight distortion can give a site a gradient or an asymmetry that the structure's symmetry forbids.", "The remaining notes are on the crystal's structure and ground state.", "r²SCAN puts the magnetic metals Cr, Fe and Co too low in energy beside many of their compounds, so one that has been made can seem unstable, most of all where that element is among its competing phases. r²SCAN puts grey tin, the reference for Sn, about 0.1 eV per atom too far below white tin, the metal (against the real difference in Mehl et al., arXiv:2010.07168). So a metal's formation energy can be about 0.1 eV too high for each Sn atom, as our fit to measured intermetallics also finds, with a wide scatter. That changes its energy above the hull only where elemental Sn is a competing phase.", "r²SCAN can give a metal moments that are too large, or that the real one lacks, and can choose the wrong order."], "structure": {"cell": {"a": 3.896, "b": 9.106, "c": 5.175}, "sites": [["Co", "4c", 0, 0.4132, 0.25], ["Zn", "4a", 0, 0, 0], ["Sn", "4c", 0, 0.7049, 0.25]], "relaxed_in": "r²SCAN", "starting_structure": "a calculated one from the Alexandria database"}, "values": {"sites": {"Sn": {"isomer_shift_mm_per_s": 1.79, "quadrupole_splitting_mm_per_s": 0.81, "Vzz_1e21_V_per_m2": -9.75, "asymmetry": 0.13, "Vzz_axis": "along b (towards a neighbouring Co)", "contact_hyperfine_field_T": null}}}, "ground_state": {"method": "r²SCAN", "program": "dft", "energy_above_hull_meV_per_atom": 88, "magnetic_order": "antiferromagnetic"}, "notes_on_the_results": {"notes": ["At Sn the calculation gives a contact hyperfine field of size 6.2 T.", "By Löwdin's projections, Sn's valence shell holds 1.56 s and 3.12 p electrons, of which the p orbital along the axis of Vzz holds 1.16 electrons, and the two across it 0.98 each on average. These counts move charge from anions to cations, so they compare only between sites with like neighbours, and to about 0.03 electron. In our tests an imbalance of under 0.2 electron followed the gradient poorly. In a few test crystals an s electron was worth about +3.6 mm/s of shift, and a p electron −0.4."]}, "run_times": {"this_property": ["r²SCAN single point with electric field gradients, 2 runs (12 atoms, spin-polarised): 37 s (490 k-points) and 74 s (1,040 k-points) on 16 vCPUs (AMD EPYC).", "r²SCAN single point (12 atoms, 490 k-points, spin-polarised): 49 s on 16 vCPUs (AMD EPYC).", "Together these used 43 vCPU-minutes."]}}